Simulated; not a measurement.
{"material": "amorphous Si₂₂Ge₂₀Te₅₈", "family": "selector and phase-change alloys", "design": {"base": "Te", "second": "Si", "second_percent": 22, "third": "Ge", "third_percent": 20, "fourth": null, "fourth_percent": 0}, "nominal_atomic_percent": {"Ge": 20.0, "Si": 22.0, "Te": 58.0}, "method": "One cell of this glass, which learned potentials quenched from the melt and DFT then relaxed. One cell's values scatter about the glass's. The melts were cooled under a load, which was chosen to bring six trial glasses near their measured densities. So fast a quench leaves more disorder than a real glass has, and the composition may really crystallise or unmix. VASP then calculated the cells in r²SCAN+rVV10 at one k-point, without spin. A learned potential proposes how the ions follow a strain or a field, and directions in which it slides are pinned. That can leave one cell's modulus a fifth too high. The moduli are Voigt's averages, an upper bound. Neighbours are counted within 0.4 Å of the sum of their covalent radii but not across four-membered rings, and their means are over the atoms. The mean bond length averages each kind of bond's median. The formation energy is from the elements' crystals and molecules, with no correction. The electrons' responses are plain r²SCAN's. The spectrum is of independent electrons on a finer mesh, with the empty bands raised by HSE06's shift. Tauc's line is fitted where α is 100,000 to 400,000 per cm. The index is at 1550 nm, from that spectrum alone. The index leaves out the defects' absorption, below the Tauc gap or under 0.25 eV in r²SCAN. A nearly gapless cell's index can be a fifth from the others'.", "check_against_measurements": {"summary": "Against measurements on chalcogenide films and glasses, this method's mean error, and its root-mean-square error in a change, were: density 3% low and 4% (32 cases, and 1 with no value); Young's modulus 14% low and 20% (32 cases); index 7% high and 11% (18 cases); dielectric constant κ 4% high and 24% (8 cases, and 2 with no value); Tauc gap 22% low and 29% (27 cases). Over amorphous materials of all sorts, they were 1% high and 2% for 50 bond lengths, and 1% high and 13% for 53 coordination numbers. Between like materials the Tauc gap did no better than predicting no change. There were too few cases to judge dielectric constant κ. No formation energy or thermal conductivity was compared.", "properties": {"density": {"bar": "met", "least_change_taken_as_resolved": "10%"}, "Young's modulus": {"bar": "missed, with an error in a change of 20%, against a bar of 13% and 44% for predicting no change", "least_change_taken_as_resolved": "22%"}, "refractive index": {"bar": "missed, with an error in a change of 11%, against a bar of 3.5% and 22% for predicting no change", "least_change_taken_as_resolved": "13%"}, "mean bond length": {"bar": "missed, with an error in a change of 2.7% among films, against a bar of 2% and 22% for predicting no change", "least_change_taken_as_resolved": "4%"}, "mean coordination number": {"bar": "missed, with an error in a change of 13% (15% among films), against a bar of 10% and 69% for predicting no change", "least_change_taken_as_resolved": "17%"}}, "failed": {"Tauc gap, between like materials": "an error in a change of 29%, against a bar of 9% and 24% for predicting no change"}}, "atoms_in_the_cell": {"Ge": 20, "Si": 22, "Te": 58}, "density_g_per_cm3": 4.751, "youngs_modulus_gpa": 22.125, "mean_coordination": 2.84, "mean_bond_length_angstrom": 2.564, "formation_energy_ev_per_atom": 0.036, "static_dielectric_constant": 15.695, "refractive_index": 3.57, "tauc_gap_ev": 0.741, "bulk_modulus_gpa": 18.548, "shear_modulus_gpa": 8.502, "electronic_dielectric_constant": 10.443, "hse06_gap_between_levels_at_gamma_ev": 0.703, "failures": [], "structure_from_the_learned_potential": {"cubic_cell_side_angstrom": 14.955, "positions_angstrom": {"Ge": [[9.615, 12.14, 3.875], [0.168, 1.862, 4.139], [2.307, 8.681, 1.249], [13.57, 11.445, 1.421], [9.031, 7.501, 2.592], [1.008, 2.98, 6.378], [7.861, 3.632, 3.156], [7.344, 5.968, 6.086], [12.899, 4.944, 9.094], [1.277, 6.448, 0.999], [10.142, 1.34, 13.542], [0.632, 5.75, 3.242], [7.83, 0.151, 4.344], [13.671, 1.538, 11.6], [0.095, 3.06, 0.209], [1.391, 9.362, 3.478], [0.474, 0.635, 0.721], [3.873, 14.119, 13.787], [9.47, 11.632, 9.086], [0.575, 14.856, 10.873]], "Si": [[8.977, 3.678, 1.048], [8.06, 10.73, 1.153], [0.162, 13.128, 5.103], [6.191, 7.265, 12.535], [12.886, 9.653, 12.642], [6.568, 1.88, 13.03], [14.68, 8.565, 13.618], [4.552, 6.499, 7.56], [7.777, 3.746, 13.948], [1.487, 14.23, 6.719], [12.626, 13.939, 7.278], [9.635, 8.776, 10.708], [4.437, 14.51, 8.065], [2.665, 6.829, 6.137], [5.868, 10.421, 0.145], [4.497, 0.527, 10.233], [9.714, 5.577, 6.007], [6.447, 13.8, 7.068], [3.486, 6.729, 9.618], [13.761, 14.785, 4.068], [0.607, 6.457, 7.27], [0.457, 8.837, 10.173]], "Te": [[1.523, 10.203, 14.284], [10.578, 7.579, 4.817], [3.364, 0.921, 6.176], [13.766, 7.006, 0.376], [7.734, 10.018, 3.532], [12.11, 14.767, 12.829], [1.639, 5.032, 9.108], [4.866, 8.645, 1.664], [2.13, 0.777, 2.712], [11.605, 11.243, 14.221], [3.293, 9.041, 5.176], [7.93, 0.819, 7.03], [14.59, 0.638, 7.923], [2.9, 9.199, 9.585], [14.18, 10.967, 10.899], [13.574, 3.692, 13.143], [13.803, 4.8, 6.387], [6.895, 11.937, 8.695], [2.671, 4.754, 4.61], [6.38, 8.184, 7.036], [11.031, 13.776, 9.219], [12.077, 2.385, 9.684], [5.665, 4.264, 7.145], [8.907, 13.059, 1.389], [13.818, 11.781, 6.804], [6.523, 5.874, 14.655], [4.919, 13.324, 11.563], [2.409, 1.795, 10.773], [5.994, 13.13, 4.713], [6.27, 2.295, 10.528], [6.795, 6.018, 3.494], [7.892, 6.885, 10.73], [8.058, 14.797, 13.121], [11.534, 14.919, 5.226], [9.819, 9.145, 0.172], [1.373, 11.977, 3.214], [4.548, 1.558, 14.517], [13.864, 3.723, 2.584], [4.283, 5.799, 11.795], [1.182, 14.037, 13.68], [5.994, 1.933, 3.442], [11.99, 10.83, 3.411], [9.093, 11.05, 11.601], [2.38, 4.323, 0.025], [10.449, 1.665, 1.167], [4.441, 12.447, 0.779], [10.498, 5.604, 1.145], [9.708, 3.655, 12.317], [10.288, 5.457, 8.437], [2.677, 12.675, 8.276], [13.223, 14.292, 1.609], [14.082, 8.281, 8.108], [9.839, 3.328, 4.892], [5.562, 9.725, 12.695], [10.195, 9.257, 8.282], [14.332, 7.851, 4.213], [11.551, 7.651, 11.906], [0.383, 6.95, 11.83]]}}, "structure_relaxed_by_dft": {"cubic_cell_side_angstrom": 14.904, "positions_angstrom": {"Ge": [[9.514, 11.9, 4.03], [0.171, 1.81, 4.084], [2.327, 8.661, 1.215], [13.473, 11.199, 1.276], [9.069, 7.412, 2.472], [1.037, 2.964, 6.31], [7.831, 3.649, 3.152], [7.364, 6.019, 6.073], [12.914, 5.028, 9.117], [1.233, 6.461, 1.013], [10.138, 1.294, 13.541], [0.634, 5.68, 3.24], [7.795, 0.258, 4.287], [13.586, 1.67, 11.545], [0.037, 3.007, 0.178], [1.442, 9.305, 3.481], [0.411, 0.557, 0.687], [3.816, 14.035, 13.737], [9.363, 11.619, 9.006], [0.507, 0.0, 10.782]], "Si": [[8.998, 3.624, 1.068], [7.999, 10.665, 1.246], [0.142, 13.055, 5.081], [6.184, 7.177, 12.492], [12.82, 9.705, 12.587], [6.551, 1.841, 13.056], [14.618, 8.612, 13.568], [4.558, 6.442, 7.559], [7.764, 3.688, 13.948], [1.405, 14.179, 6.712], [12.547, 13.901, 7.248], [9.584, 8.744, 10.663], [4.396, 14.512, 8.029], [2.706, 6.776, 6.097], [5.875, 10.369, 0.136], [4.477, 0.557, 10.196], [9.736, 5.658, 5.922], [6.391, 13.81, 7.025], [3.47, 6.669, 9.597], [13.681, 14.699, 4.026], [0.61, 6.478, 7.154], [0.497, 8.825, 10.158]], "Te": [[1.605, 10.178, 14.17], [10.651, 7.591, 4.65], [3.278, 0.878, 6.099], [13.68, 7.173, 0.463], [7.625, 9.852, 3.572], [12.117, 14.732, 12.743], [1.59, 5.035, 9.041], [4.88, 8.53, 1.593], [2.129, 0.755, 2.614], [11.497, 11.245, 14.14], [3.416, 8.955, 5.117], [7.953, 0.827, 7.028], [14.46, 0.668, 7.916], [2.933, 9.155, 9.547], [14.188, 10.983, 10.847], [13.405, 3.761, 13.153], [13.744, 4.782, 6.388], [6.787, 11.919, 8.634], [2.711, 4.696, 4.565], [6.352, 8.181, 7.088], [11.001, 13.692, 9.221], [11.952, 2.556, 9.678], [5.757, 4.257, 7.159], [8.834, 12.999, 1.611], [13.733, 11.728, 6.786], [6.553, 5.835, 14.634], [4.879, 13.274, 11.508], [2.399, 1.845, 10.746], [6.038, 13.134, 4.671], [6.356, 2.194, 10.529], [6.818, 6.042, 3.465], [7.877, 6.807, 10.676], [8.037, 14.688, 13.232], [11.444, 14.871, 5.186], [9.703, 8.956, 0.321], [1.426, 11.92, 3.233], [4.479, 1.545, 14.461], [13.794, 3.689, 2.552], [4.288, 5.687, 11.752], [1.139, 13.947, 13.604], [5.909, 2.023, 3.455], [11.975, 10.796, 3.372], [9.022, 11.025, 11.535], [2.273, 4.391, 14.803], [10.513, 1.633, 1.218], [4.448, 12.392, 0.778], [10.605, 5.49, 1.161], [9.641, 3.573, 12.249], [10.341, 5.714, 8.345], [2.622, 12.677, 8.307], [13.19, 14.117, 1.58], [14.065, 8.302, 8.092], [9.81, 3.359, 4.919], [5.544, 9.628, 12.642], [10.112, 9.23, 8.213], [14.343, 7.785, 4.294], [11.523, 7.655, 11.829], [0.38, 6.947, 11.825]]}}, "run_times": ["melt and quench on a learned NEP in LAMMPS, and an anneal on PET-MAD-S 1.6, 6 runs (100 atoms): 959 to 1,155 s each on 4 vCPUs (AMD EPYC).", "r²SCAN+rVV10 relaxation in VASP, 6 runs (100 atoms): 499 to 1,555 s each on 16 vCPUs (AMD EPYC, Intel Xeon).", "r²SCAN response to a field in VASP, 4 runs (100 atoms): 1,399 to 2,184 s each on 16 vCPUs (Intel Xeon).", "r²SCAN+rVV10 force constants in VASP, 4 runs (100 atoms): 465 to 841 s each on 16 vCPUs (AMD EPYC, Intel Xeon).", "r²SCAN+rVV10 elastic constants in VASP, 6 runs (100 atoms): 906 to 1,531 s each on 16 vCPUs (AMD EPYC, Intel Xeon).", "HSE06 levels in VASP, 4 runs (100 atoms): 129 to 204 s each on 16 vCPUs (AMD EPYC, Intel Xeon).", "r²SCAN optical spectrum in VASP, 4 runs (100 atoms): 478 to 591 s each on 16 vCPUs (AMD EPYC, Intel Xeon)."]}